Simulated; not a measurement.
{"formula": "Sr2Co2O5", "space_group": "Cm", "property": "magnetic ordering temperature, exchange couplings and magnons", "method": {"name": "r²SCAN linear response, with a classical Monte Carlo", "program": "The DFT code and UppASD 6.0.2"}, "notes": ["The spins are turned slightly, with all the electrons free to relax, and the energy is mapped on E = −Σ J e·e over pairs of unit vectors, so a positive J favours parallel spins.", "The response leaves out the U with which the crystal was relaxed.", "The Curie–Weiss temperature is much rougher than an ordering temperature, and can have the wrong sign where couplings compete.", "A coupling's neighbours are the number of such pairs that an atom of its first site has, on average.", "With the same couplings, quantum spins S would have mean-field and Curie–Weiss temperatures (S + 1)/S times as large as these classical ones.", "An element's sites are numbered as they come in the structure.", "The remaining notes are on the crystal's structure and ground state.", "In our tests on oxides, the gap in r²SCAN with a U missed measured ones by 0.5 eV on average, and was about as often too wide as too narrow.", "r²SCAN+U can choose the wrong magnetic order, or give one to a crystal that really has none."], "caution": "The crystal's structure or ground state is in some doubt; see the notes after the results.", "structure": {"cell": {"a": 8.006, "b": 7.677, "c": 5.596, "beta": 133.46}, "sites": [["Sr", "4b", 0, 0.2483, 0], ["Co", "2a", 0.0394, 0, 0.5343], ["Co", "2a", 0.4659, 0, 0.4494], ["O", "2a", 0.2402, 0, 0.9932], ["O", "2a", 0.3071, 0, 0.5817], ["O", "2a", 0.7589, 0, 0.6625], ["O", "4b", 0.4299, 0.2834, 0.3896]], "relaxed_in": "r²SCAN+U (U = 2.3 eV on Co)", "starting_structure": "a calculated one from the Materials Project"}, "values": {"curie_temperature_K": 430, "mean_field_temperature_K": 717, "curie_weiss_temperature_K": -792, "model_keeps_the_order": true, "magnon_bandwidth_meV": 108, "mean_spins_with_what_they_induce_μB": {"Co2": 3.65, "Co1": 3.65}, "chief_couplings": [{"pair": "Co2–Co1", "distance_Å": 3.72, "neighbours": 1, "spins": "opposed", "J_meV": -68.3}, {"pair": "Co2–Co1", "distance_Å": 3.76, "neighbours": 1, "spins": "opposed", "J_meV": -54.8}, {"pair": "Co2–Co1", "distance_Å": 3.86, "neighbours": 2, "spins": "opposed", "J_meV": -34.1}, {"pair": "Co2–Co1", "distance_Å": 4.28, "neighbours": 1, "spins": "opposed", "J_meV": -3.3}, {"pair": "Co2–Co2", "distance_Å": 5.59, "neighbours": 4, "spins": "parallel", "J_meV": -2.4}, {"pair": "Co2–Co2", "distance_Å": 5.59, "neighbours": 2, "spins": "parallel", "J_meV": -0.3}, {"pair": "Co1–Co1", "distance_Å": 5.59, "neighbours": 2, "spins": "parallel", "J_meV": -3.8}, {"pair": "Co1–Co1", "distance_Å": 5.59, "neighbours": 4, "spins": "parallel", "J_meV": -1.4}]}, "ground_state": {"method": "r²SCAN+U", "program": "dft", "energy_above_hull_meV_per_atom": 57, "magnetic_order": "ferrimagnetic"}, "notes_on_the_results": {"notes": ["In this calculation it is an insulator. The moments on O4 (0.22 μB) and O3 (0.35 μB) count as induced, and not as spins. Induced moments are by Hirshfeld's partitioning.", "All of one atom's couplings add up to: Co2 +187, Co1 +184 meV. In such a sum each counts as positive where it favours this order. The model fades them out between 7 and 14 Å, and each sum is of the faded ones, though the chief couplings are given whole. In the model, parallel spins lie 195 meV per spin above this order, with the structure held.", "In the model this order is stable against every small turn, so no spiral, canting or other order lies lower.", "The magnons are from linear spin-wave theory without anisotropy, and long waves travel at 39 km/s in the fastest direction and 21 in the slowest.", "The response is on a k-mesh of 210 points, with a smearing of 0.05 eV.", "The remaining notes are on the crystal's structure and ground state.", "The crystal's relaxation began in space group P1 with 9 atoms in the primitive cell, and ended within 0.03 Å of the higher symmetry of space group Cm.", "Another structure of this formula, one from the Materials Project in space group Pnma, lies 55 meV per atom below the crystal.", "Its opposed Co moments are equal, as in an antiferromagnet, and it counts as ferrimagnetic only because no symmetry relates their sites."]}, "run_times": {"this_property": ["r²SCAN single point (9 atoms, 5×5×5 k-mesh, spin-polarised, light settings): 65 s on 4 vCPUs (Intel Xeon).", "r²SCAN single point with exchange couplings (9 atoms, 210 k-points, spin-polarised): 7.3 min on 16 vCPUs (Intel Xeon).", "UppASD, classical Heisenberg Monte Carlo temperature scan with the model's ground state and spin waves (2 spins and 182 couplings per cell, supercells of some thousands of spins): 2.5 min on 2 vCPUs (AMD EPYC).", "Together these used 2.1 vCPU-hours."]}}